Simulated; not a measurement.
{"formula": "ZrRhSb", "space_group": "F-43m", "property": "doping limits", "method": {"name": "r²SCAN supercells of the charged native defects, at one k-point, corrected for their size, and set against HSE06's band edges", "program": "VASP 6.6.1, with our DFT code for the band edges and the permittivity, and pydefect 0.10.1 for the correction", "known_error": "Where two crystals' limits differed by 0.75 eV or more, the one with the lower value had reached the higher measured carrier density in 26 of 26 p-type pairs, mostly against three oxides, and 36 of 47 n-type ones, and in wide gaps the limits can be too hopeful by 0.7 eV or more."}, "notes": ["A limit is the Fermi level at which the first of these native defects costs nothing, and says nothing of whether a dopant dissolves or is shallow.", "The remaining notes are on the crystal's structure and ground state.", "The gap in r²SCAN is typically 20 to 30% too narrow, by our tests."], "values": {"host_band_gap_eV": 1.54, "p_type_limit_above_valence_band_eV": -0.5, "n_type_limit_below_conduction_band_eV": -0.26, "growth_for_these_limits": "the best for each doping"}, "structure": {"cell": {"a": 6.296}, "sites": [["Zr", "4a", 0, 0, 0], ["Rh", "4c", 0.25, 0.25, 0.25], ["Sb", "4b", 0.5, 0.5, 0.5]], "relaxed_in": "r²SCAN", "starting_structure": "a calculated one from the Materials Project"}, "ground_state": {"method": "r²SCAN", "program": "our DFT code", "energy_above_hull_meV_per_atom": 0, "magnetic_order": "none"}, "notes_on_the_results": {"notes": ["The limits are from vacancies of Zr, Rh and Sb; interstitial Zr, Rh and Sb; the antisites Zr on Rh, Zr on Sb, Rh on Zr, Rh on Sb, Sb on Zr and Sb on Rh. Net charges are in brackets, with any spin. The elements' usual charges are no guide here, so each is taken with its electrons paired at growing charges of both signs, up to one that is too great for it, and beyond 4 only as far as its ions' full charges lead. Unpaired electrons are tried where one of those states has a level for them. A listed state needn't be the defect's stable one anywhere in the gap, and at a high charge may include carriers that the host traps beside it. A defect that rebuilds its bonds in a way that wasn't calculated may cost less, which would make a limit too hopeful. The supercell has 48 atoms, and its images lie 10.9 Å apart. There, at one mean-value k-point, away from Γ, VASP relaxed 182 defect structures with PBEsol, and then, with r²SCAN, each defect's best at each charge that it held. A relaxation stops, often at its first step in the second functional, once it is predicted to gain under 4 meV more in the first or 8 meV in the second, and that gain is counted. One that runs out of steps may have up to 50 meV left. The size correction (after Kumagai and Oba) uses a static permittivity of 22.", "Aligned by the mean electrostatic potential, HSE06's valence-band top lies 0.20 eV below r²SCAN's, and its conduction-band bottom 0.01 eV above r²SCAN's, whose gap is 1.32 eV with the supercell's settings. These values leave out spin–orbit coupling, which narrows the ground state's gap by 0.05 eV. The chemical potentials are bounded by the crystal's competing phases, calculated in our DFT code with r²SCAN at 0 K. Any lower form of its own formula is ignored.", "p-type limit: −0.50 eV, counted from the valence-band top into the gap, and so inside the band. Only with the Fermi level there would interstitial Zr (4+) and interstitial Rh (3+) cost nothing. This is in the growth that favours p-type doping most, with chemical potentials, counted from the elements at 0 K, of −1.90 eV for Zr, −1.39 eV for Rh and −0.13 eV for Sb, in equilibrium with solid RhSb₃ from the Materials Project.", "In that growth, with the Fermi level at the valence-band top, the formation energies, in the order in which the donors would pin it, are 2.01 eV for interstitial Zr (4+), 1.51 eV for interstitial Rh (3+), 1.76 eV for Sb on Zr (3+), 1.28 eV for Sb on Zr (2+, spin 1/2), 3.32 eV for Sb on Rh (5+, spin 1/2), 0.79 eV for the Rh vacancy (+), 2.39 eV for interstitial Zr (3+, spin 1/2), 3.27 eV for Sb on Rh (4+), 1.75 eV for interstitial Rh (2+, spin 1/2), 0.94 eV for Sb on Zr (+), 3.02 eV for interstitial Sb (3+), 3.77 eV for Sb on Rh (3+, spin 1/2), 6.37 eV for Zr on Sb (5+), 2.67 eV for the Zr vacancy (2+), 5.70 eV for Zr on Sb (4+, spin 1/2), 2.87 eV for Rh on Zr (2+, spin 1/2), 2.95 eV for interstitial Zr (2+, spin 1), 4.91 eV for Zr on Sb (3+, spin 1), 6.67 eV for Zr on Rh (4+, spin 1/2), 5.70 eV for the Sb vacancy (3+), 3.86 eV for interstitial Sb (2+, spin 1/2), 5.83 eV for Zr on Rh (3+), 2.06 eV for interstitial Rh (+, spin 1), 4.28 eV for Sb on Rh (2+), 4.73 eV for Zr on Sb (2+, spin 3/2), 5.11 eV for the Sb vacancy (2+, spin 1/2), 5.40 eV for Zr on Rh (2+, spin 3/2), 2.76 eV for Rh on Zr (+), 2.86 eV for the Zr vacancy (+, spin 1/2), 3.70 eV for interstitial Zr (+, spin 3/2), 4.76 eV for the Sb vacancy (+), 4.76 eV for Zr on Sb (+, spin 1), 4.77 eV for interstitial Sb (+), 5.07 eV for Sb on Rh (+, spin 1/2) and 5.93 eV for Zr on Rh (+, spin 1). Where a defect costs more at a greater charge, by these energies it never takes that charge with the Fermi level in the gap. For a lower form of Zr on Rh (2+, spin 3/2) there is only a rough estimate from PBEsol, by which it would pin the Fermi level later. Interstitial Zr (4+) has 4 Sb at 2.83 Å, 4 Zr at 2.89 Å and 6 Rh at 3.11 Å.", "n-type limit: −0.26 eV, counted from the conduction-band bottom into the gap, and so inside the band. Only with the Fermi level there would the Zr vacancy (4−) and the Rh vacancy (3−) cost nothing. By HSE06's edges that is too near the edge to tell whether n-type doping is hindered. This is in the growth that favours n-type doping most, with chemical potentials, counted from the elements at 0 K, of −0.37 eV for Zr, −1.37 eV for Rh and −1.67 eV for Sb, in equilibrium with solid ZrRh from the Materials Project.", "In that growth, with the Fermi level at the conduction-band bottom, the formation energies, in the order in which the acceptors would pin it, are 1.05 eV for the Zr vacancy (4−), 0.79 eV for the Rh vacancy (3−), 1.15 eV for the Rh vacancy (4−, spin 1/2), 1.50 eV for Rh on Sb (5−, spin 1/2), 1.50 eV for Rh on Sb (4−, spin 1), 1.39 eV for Zr on Sb (3−, spin 1), 1.88 eV for Zr on Sb (4−, spin 1/2), 1.08 eV for the Rh vacancy (2−, spin 1/2), 1.65 eV for Rh on Sb (3−, spin 3/2), 2.30 eV for the Sb vacancy (4−, spin 1/2), 1.79 eV for the Zr vacancy (3−, spin 1/2), 1.32 eV for Zr on Sb (2−, spin 1/2), 2.34 eV for the Sb vacancy (3−, spin 1), 3.37 eV for Zr on Rh (4−, spin 1/2), 3.39 eV for Rh on Zr (4−, spin 1/2), 3.19 eV for Zr on Rh (3−, spin 1), 2.17 eV for Rh on Sb (2−, spin 1), 3.72 eV for Rh on Zr (3−, spin 1), 2.57 eV for the Sb vacancy (2−, spin 3/2), 1.31 eV for Zr on Sb (−), 2.64 eV for the Zr vacancy (2−, spin 1), 8.41 eV for Sb on Rh (6−), 1.42 eV for the Rh vacancy (−, spin 1), 7.98 eV for Sb on Rh (5−, spin 1/2), 3.28 eV for Zr on Rh (2−, spin 3/2), 4.93 eV for Sb on Zr (3−), 7.32 eV for Sb on Rh (4−), 3.76 eV for interstitial Zr (2−), 4.31 eV for Rh on Zr (2−, spin 1/2), 7.27 eV for Sb on Rh (3−, spin 1/2), 2.44 eV for interstitial Rh (−), 2.83 eV for Rh on Sb (−, spin 1/2), 3.14 eV for the Sb vacancy (−, spin 1), 3.56 eV for the Zr vacancy (−, spin 3/2), 7.15 eV for Sb on Rh (2−), 3.58 eV for Sb on Zr (−), 3.63 eV for interstitial Zr (−, spin 1/2), 4.15 eV for Zr on Rh (−, spin 1), 4.61 eV for Rh on Zr (−, spin 1), 7.42 eV for Sb on Rh (−, spin 1/2) and 7.48 eV for interstitial Sb (−). Where a defect costs more at a greater charge, by these energies it never takes that charge with the Fermi level in the gap. Around the Zr vacancy (4−), its 4 nearest Rh (at first 2.73 Å away) move about 0.2 Å outwards, and its 6 nearest Sb (at first 3.15 Å away) move about 0.1 Å inwards.", "The Zr vacancy (4+), the Zr vacancy (3+), the Rh vacancy (3+), the Rh vacancy (2+), Zr on Sb (7+), Zr on Sb (6+), Rh on Zr (3+), Rh on Sb (2+) and Rh on Sb (+) are left out, since each doesn't hold that charge here, and takes electrons from the valence band or from distant atoms. Interstitial Zr (4−), interstitial Zr (3−), interstitial Rh (3−), interstitial Rh (2−), interstitial Sb (3−), interstitial Sb (2−), Sb on Zr (5−), Sb on Zr (2−) and Sb on Zr (4−) are left out, since each doesn't hold that charge here, and gives electrons to the conduction band or to distant atoms. Whether a defect holds a charge was tested only in PBEsol or r²SCAN, so a state that is left out might be held with the Fermi level between r²SCAN's band edge and HSE06's. The p-type limit lies beyond r²SCAN's own band edge, so such a state could pin the Fermi level sooner. A hole or an electron in a wide orbital that is made of a band's own states is taken to move with that band's edge from r²SCAN to HSE06. The formation energies above include that change, which is 0.40 eV for the Sb vacancy (3+), 0.20 eV for the Sb vacancy (2+, spin 1/2), 0.01 eV for interstitial Sb (2+, spin 1/2), 0.20 eV for Zr on Rh (4+, spin 1/2), 0.40 eV for Zr on Sb (3+, spin 1), 1.20 eV for Zr on Sb (5+), 0.20 eV for Zr on Sb (2+, spin 3/2), 1.00 eV for Zr on Sb (4+, spin 1/2), 0.20 eV for Rh on Zr (2+, spin 1/2), 0.40 eV for Sb on Zr (3+), 0.20 eV for Sb on Zr (2+, spin 1/2), 0.01 eV for the Rh vacancy (−, spin 1), 0.03 eV for the Rh vacancy (2−, spin 1/2), 0.08 eV for interstitial Zr (2−), 0.07 eV for interstitial Zr (−, spin 1/2), 0.03 eV for Sb on Zr (3−), 0.05 eV for Sb on Rh (4−), 0.05 eV for Sb on Rh (6−), 0.01 eV for Sb on Rh (−, spin 1/2), 0.04 eV for Sb on Rh (3−, spin 1/2) and 0.07 eV for Sb on Rh (5−, spin 1/2)."]}, "run_times": {"this_property": ["Our DFT code, r²SCAN single point (3 atoms, 5×5×5 k-mesh): 5 s on 4 vCPUs (Intel Xeon).", "Our DFT code, HSE06 single point with band energies (3 atoms, 6×6×6 k-mesh, bands at 3 k-points): 20 s on 16 vCPUs (Intel Xeon).", "Our DFT code, r²SCAN single point with band energies (3 atoms, 7×7×7 k-mesh, bands at 4 k-points): 7 s on 4 vCPUs (Intel Xeon).", "Our DFT code, r²SCAN DFPT Γ-point phonons, permittivity and Born charges with their ground state (3 atoms, 6×6×6 k-mesh, further k-points of its own for the field's response): 19 s on 4 vCPUs (AMD EPYC).", "pydefect, finite-size charge corrections, 291 runs: 2 to 3 s each on 4 vCPUs, summing to 11 min.", "Its runs, timed or not, include those on the perfect crystal, and any on an element, but not those behind its hull of competing phases."]}}